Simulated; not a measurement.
{"material": "amorphous SiO₂/largely crystalline HfO₂ with an oxide layer of 75% Lu and 25% Ho", "family": "dipole layers between amorphous silica and largely crystalline hafnia", "design": {"dopant": "Ho", "codopant": "Lu", "share": 75}, "added_cations_1e14_per_cm2": {"Ho": 1.81, "Lu": 5.44}, "method": "Learned potentials made this structure. NEP89 quenched the two films, and PET-MAD relaxed them, and then, with every mass set to 25 u, melted the middle of the stack at 5000 K, held it at 3200 K for 4.5 ps, cooled it to 1400 K in 9 ps and then to 100 K, and relaxed it. r²SCAN in our DFT code at 500 eV (PAW, Γ point, dipole correction) then relaxed it for up to 12 steps, towards 0.12 eV/Å. Atoms tagged 0 stayed where the potentials put them, and those tagged 2 moved as one body. The undoped stacks' and crystalline oxides' values were calculated beforehand in our DFT code, with the same PAW files. A threshold shift is the vacuum step of a blank, which is the same stack with a layer of HfO₂, less this stack's. The learned potential is poor for open 4f shells, so it melted Y in place of Ho, and only the DFT relaxation tells the two apart. There Ho is trivalent, with its 4f electrons held in the core, so their levels are left out of the gap.", "check_against_measurements": "This method missed its check: for six elements, differences between mean shifts were 0.32 V off, where 0.25 was allowed and predicting no change gives 0.44. That supports a large change's direction, and not its size. The other quantities are unchecked. No measured shift was compared for Ho. No measured shift was compared for Lu.", "limits": "There is no silicon channel, gate metal or fixed charge, and the layer was put at the interface by hand. The potentials have no explicit long-range electrostatics. PET-MAD's energies favour large dipoles more than r²SCAN's do, so it probably exaggerates differences between layers. The slab's free faces can set its gap. The melt's height is fixed by an assumed volume for each oxide, which the added thickness mostly repeats.", "note": "This is one small glass. Its step scatters from glass to glass by 0.6 to 1.2 V, depending on the layer, so only the mean of many is a prediction. A state's shares are as our DFT code divides it among the atoms, and another division would give other shares.", "caution": "Some of these results are doubtful; see the notes after them.", "zero_of_the_shifts": "The blank only adds HfO₂ to HfO₂, which should shift nothing, yet its vacuum step lies 0.26 ± 0.05 V from that of the stack with no layer, for an unknown cause. So the zero of these shifts is unsure by about that much, and those from the blank were mostly more negative than the measured ones. This layer's mean shift is negative from the blank and positive from the stack with no layer, so the calculation doesn't show which way it moves a threshold.", "threshold_shift_of_all_cells_V": {"mean": -0.136, "standard_error": 0.077, "cells": 128, "mean_from_the_stack_with_no_layer": 0.129}, "r2SCAN": {"vacuum_step_hafnia_less_silica_eV": 0.743, "slab_gap_eV": 3.343, "highest_filled_state_shares": {"O": 0.94, "Si": 0.0, "Hf": 0.05, "Lu": 0.01, "Ho": 0.0}, "lowest_empty_state_shares": {"O": 0.65, "Si": 0.35, "Hf": 0.0, "Lu": 0.0, "Ho": 0.0}, "threshold_shift_V": -2.533, "largest_force_left_eV_per_angstrom": 0.11, "dopants": {"Ho": {"effective_coordination_number": 5.16, "oxygen_bond_angstrom": 2.294, "share_of_its_oxygens_on_Si": 0.2, "share_of_its_oxygens_on_Hf": 0.6}, "Lu": {"effective_coordination_number": 5.14, "oxygen_bond_angstrom": 2.207, "share_of_its_oxygens_on_Si": 0.33, "share_of_its_oxygens_on_Hf": 0.58}}, "Si_O_Si_bridges": 43, "oxygens_on_one_Si": 9, "O_O_bonds": 0}, "structure_from_the_learned_potentials": {"cell_angstrom": [10.5, 10.5, 29.0], "elements": "O O Si O Si O Si O O O O Si O Si O O Si O O O O O O Si O O O O Si O O O Si Si Si O O Si O O Si O Si O O Si Si O O Si O Si Si O Si Si O O O O O O O O O O O Si O O Si Si Hf O O Hf O Hf Hf O O O O O O Hf O Hf O O O O O Hf Hf O Hf Hf O O Hf Hf O O Hf Hf Hf O O Hf O Hf O O O O O O Hf Hf O O O Hf O Hf O O O O O O O O O O O O Hf O O O Hf Hf O Lu Lu Lu O Ho Lu O O O O Lu O O Ho O O O O Lu", "tags": "11100011000100101010111111001111011110100100110001010000101110011011010122222211221222221121222212211121121121211122221212121121112111112112112111111111111111111111", "positions_angstrom": [[7.348, 2.811, 10.469], [2.961, 5.589, 10.11], [10.242, 6.771, 12.854], [10.055, 2.446, 9.144], [4.059, 4.326, 6.194], [10.076, 6.903, 7.986], [2.067, 6.625, 11.087], [9.178, 2.246, 12.255], [9.13, 8.247, 6.107], [6.52, 6.773, 7.949], [8.006, 0.011, 6.039], [5.296, 9.484, 10.964], [5.602, 4.932, 6.128], [1.937, 6.441, 5.886], [1.411, 7.54, 9.871], [5.473, 0.71, 6.777], [6.186, 5.258, 12.048], [7.048, 4.171, 8.181], [6.578, 6.808, 12.206], [9.766, 10.467, 7.892], [9.097, 0.397, 10.397], [5.428, 8.173, 9.929], [5.098, 0.219, 9.866], [4.074, 1.412, 9.49], [5.008, 2.729, 9.19], [9.026, 7.673, 12.288], [3.003, 5.303, 5.348], [2.064, 6.485, 7.512], [9.682, 0.696, 11.924], [4.642, 3.063, 15.258], [1.034, 4.434, 8.845], [5.25, 4.896, 13.298], [3.913, 1.186, 6.621], [7.608, 7.927, 11.591], [6.3, 3.618, 9.542], [2.895, 4.716, 14.444], [8.823, 4.606, 16.559], [9.46, 9.825, 6.402], [5.802, 4.85, 10.53], [7.665, 1.368, 8.234], [1.809, 9.397, 6.144], [7.988, 7.639, 10.013], [6.841, 5.403, 7.126], [6.835, 9.361, 8.153], [6.818, 9.346, 11.682], [0.223, 3.6, 10.034], [6.793, 7.977, 9.008], [0.389, 10.054, 5.618], [3.007, 0.001, 5.911], [4.467, 4.607, 14.725], [3.948, 2.685, 5.902], [2.483, 5.062, 8.7], [1.074, 7.456, 8.347], [0.328, 6.162, 5.581], [9.141, 1.09, 8.908], [9.542, 6.713, 6.459], [1.223, 3.2, 11.222], [3.537, 4.511, 7.675], [5.214, 5.599, 15.833], [7.567, 4.452, 12.475], [9.452, 4.374, 10.677], [3.166, 1.264, 8.066], [1.465, 8.93, 7.706], [0.832, 0.667, 11.779], [2.961, 7.337, 12.124], [2.218, 7.992, 5.382], [7.591, 3.123, 14.9], [8.416, 3.439, 11.523], [8.254, 5.712, 6.346], [3.076, 1.623, 10.704], [6.946, 0.243, 7.283], [1.966, 1.861, 11.88], [10.0, 9.023, 23.214], [2.996, 2.526, 21.646], [8.245, 4.93, 23.641], [8.249, 1.116, 22.126], [9.994, 2.528, 21.643], [4.747, 1.116, 22.129], [4.807, 5.611, 18.112], [3.045, 9.379, 17.81], [2.996, 7.773, 21.629], [1.248, 10.168, 23.646], [8.074, 6.64, 20.003], [8.251, 10.172, 23.647], [9.998, 5.246, 21.826], [6.499, 9.024, 23.218], [6.497, 0.0, 21.837], [1.25, 6.361, 22.109], [1.044, 6.753, 16.438], [8.212, 1.27, 19.919], [4.745, 10.171, 23.652], [1.238, 1.371, 20.018], [10.003, 7.774, 21.626], [2.998, 3.779, 23.227], [6.497, 3.782, 23.222], [8.246, 2.486, 23.598], [2.802, 2.57, 19.36], [9.996, 3.78, 23.225], [9.999, 0.0, 21.831], [0.34, 2.923, 14.969], [2.194, 8.407, 16.331], [8.155, 5.397, 18.378], [4.749, 2.484, 23.602], [3.122, 1.749, 17.584], [6.504, 8.119, 19.519], [1.248, 1.115, 22.125], [10.071, 2.484, 19.571], [10.0, 6.25, 18.397], [1.248, 7.725, 23.585], [10.006, 8.052, 19.422], [1.248, 4.924, 23.643], [1.475, 5.51, 18.188], [6.261, 4.245, 18.426], [1.162, 9.057, 19.599], [6.498, 5.247, 21.821], [8.251, 7.731, 23.58], [6.493, 2.526, 21.642], [3.0, 5.244, 21.829], [2.95, 8.182, 19.552], [8.249, 6.364, 22.107], [1.709, 4.146, 16.74], [4.749, 4.928, 23.643], [8.455, 3.808, 19.548], [2.998, 9.022, 23.217], [8.343, 0.574, 15.874], [8.31, 0.003, 18.019], [1.244, 2.481, 23.599], [4.873, 6.61, 19.901], [8.301, 9.176, 19.685], [4.767, 9.216, 19.729], [6.5, 7.777, 21.628], [1.304, 9.765, 15.217], [9.645, 1.746, 17.755], [3.621, 8.129, 15.019], [6.599, 1.552, 17.758], [5.15, 10.366, 15.842], [4.752, 7.73, 23.58], [6.562, 6.802, 17.843], [6.643, 2.595, 19.5], [2.998, 10.498, 21.833], [1.489, 6.574, 19.988], [4.747, 1.705, 19.852], [4.748, 6.363, 22.108], [9.209, 2.557, 15.916], [3.146, 6.864, 17.868], [4.684, 0.184, 18.03], [7.768, 5.378, 14.81], [0.956, 5.163, 15.049], [6.575, 9.37, 17.796], [9.568, 9.216, 14.998], [2.632, 9.024, 13.331], [0.64, 7.748, 13.761], [9.65, 9.106, 17.494], [3.431, 4.407, 18.859], [9.658, 5.598, 13.828], [6.225, 1.623, 15.606], [0.983, 3.811, 19.277], [9.273, 10.284, 13.145], [5.833, 8.255, 15.88], [7.726, 7.587, 15.093], [2.541, 1.894, 13.353], [4.218, 9.654, 12.101], [0.714, 6.022, 11.762], [2.466, 2.452, 15.505]]}, "structure_after_r2SCAN": {"cell_angstrom": [10.5, 10.5, 29.0], "elements": "O O Si O Si O Si O O O O Si O Si O O Si O O O O O O Si O O O O Si O O O Si Si Si O O Si O O Si O Si O O Si Si O O Si O Si Si O Si Si O O O O O O O O O O O Si O O Si Si Hf O O Hf O Hf Hf O O O O O O Hf O Hf O O O O O Hf Hf O Hf Hf O O Hf Hf O O Hf Hf Hf O O Hf O Hf O O O O O O Hf Hf O O O Hf O Hf O O O O O O O O O O O O Hf O O O Hf Hf O Lu Lu Lu O Ho Lu O O O O Lu O O Ho O O O O Lu", "tags": "11100011000100101010111111001111011110100100110001010000101110011011010122222211221222221121222212211121121121211122221212121121112111112112112111111111111111111111", "positions_angstrom": [[7.379, 2.864, 10.472], [3.033, 5.635, 10.086], [10.387, 6.942, 12.78], [10.055, 2.446, 9.144], [4.059, 4.326, 6.194], [10.076, 6.903, 7.986], [2.189, 6.703, 11.07], [9.256, 2.313, 12.184], [9.13, 8.247, 6.107], [6.52, 6.773, 7.949], [8.006, 0.011, 6.039], [5.406, 9.567, 10.917], [5.602, 4.932, 6.128], [1.937, 6.441, 5.886], [1.433, 7.547, 9.858], [5.473, 0.71, 6.777], [6.325, 5.397, 11.992], [7.048, 4.171, 8.181], [6.756, 6.936, 12.15], [9.766, 10.467, 7.892], [9.12, 0.404, 10.383], [5.459, 8.203, 9.945], [5.152, 0.254, 9.777], [4.103, 1.438, 9.47], [5.013, 2.782, 9.215], [9.232, 7.81, 12.076], [3.003, 5.303, 5.348], [2.064, 6.485, 7.512], [9.724, 0.744, 11.891], [4.787, 3.215, 15.152], [1.079, 4.43, 8.819], [5.41, 5.059, 13.246], [3.913, 1.186, 6.621], [7.769, 8.046, 11.501], [6.316, 3.664, 9.56], [3.051, 4.866, 14.311], [9.03, 4.834, 16.417], [9.46, 9.825, 6.402], [5.874, 4.947, 10.501], [7.665, 1.368, 8.234], [1.809, 9.397, 6.144], [8.052, 7.672, 9.922], [6.841, 5.403, 7.126], [6.835, 9.361, 8.153], [6.96, 9.456, 11.54], [0.267, 3.604, 10.0], [6.793, 7.977, 9.008], [0.389, 10.054, 5.618], [3.007, 0.001, 5.911], [4.608, 4.762, 14.651], [3.948, 2.685, 5.902], [2.512, 5.088, 8.705], [1.074, 7.456, 8.347], [0.328, 6.162, 5.581], [9.141, 1.09, 8.908], [9.542, 6.713, 6.459], [1.283, 3.228, 11.178], [3.537, 4.511, 7.675], [5.359, 5.754, 15.744], [7.695, 4.581, 12.392], [9.522, 4.436, 10.603], [3.166, 1.264, 8.066], [1.465, 8.93, 7.706], [0.87, 0.71, 11.732], [3.101, 7.532, 11.998], [2.218, 7.992, 5.382], [7.79, 3.35, 14.758], [8.49, 3.515, 11.473], [8.254, 5.712, 6.346], [3.103, 1.611, 10.675], [6.946, 0.243, 7.283], [2.009, 1.892, 11.848], [10.285, 9.292, 23.046], [3.282, 2.794, 21.477], [8.531, 5.198, 23.473], [8.534, 1.384, 21.958], [10.28, 2.796, 21.474], [5.033, 1.384, 21.961], [5.057, 5.851, 17.959], [3.416, 9.565, 17.627], [3.282, 8.042, 21.461], [1.534, 10.436, 23.478], [8.339, 6.899, 19.833], [8.537, 10.44, 23.479], [10.284, 5.515, 21.658], [6.784, 9.293, 23.05], [6.782, 0.269, 21.669], [1.535, 6.63, 21.941], [1.296, 6.926, 16.273], [8.491, 1.518, 19.752], [5.03, 10.44, 23.484], [1.512, 1.609, 19.852], [10.289, 8.042, 21.458], [3.284, 4.048, 23.059], [6.783, 4.051, 23.054], [8.531, 2.754, 23.43], [3.069, 2.816, 19.233], [10.282, 4.048, 23.056], [10.285, 0.269, 21.662], [0.504, 3.095, 14.784], [2.425, 8.6, 16.239], [8.406, 5.644, 18.24], [5.035, 2.752, 23.434], [3.35, 1.945, 17.472], [6.773, 8.378, 19.367], [1.534, 1.383, 21.956], [10.354, 2.726, 19.41], [10.258, 6.472, 18.25], [1.533, 7.994, 23.417], [10.277, 8.274, 19.257], [1.534, 5.192, 23.474], [1.731, 5.722, 18.041], [6.513, 4.52, 18.344], [1.447, 9.271, 19.312], [6.784, 5.516, 21.653], [8.536, 8.0, 23.412], [6.779, 2.795, 21.474], [3.285, 5.512, 21.66], [3.246, 8.404, 19.388], [8.534, 6.633, 21.939], [1.833, 4.289, 16.616], [5.035, 5.197, 23.475], [8.74, 4.047, 19.363], [3.283, 9.291, 23.049], [8.575, 0.792, 15.729], [8.568, 0.249, 17.884], [1.529, 2.749, 23.431], [5.124, 6.873, 19.738], [8.58, 9.429, 19.531], [5.051, 9.48, 19.606], [6.785, 8.045, 21.46], [1.496, 9.94, 15.124], [9.925, 1.966, 17.593], [3.827, 8.341, 14.902], [6.872, 1.823, 17.588], [5.395, 10.581, 15.704], [5.037, 7.999, 23.412], [6.8, 7.056, 17.664], [6.927, 2.846, 19.341], [3.283, 10.767, 21.665], [1.758, 6.82, 19.826], [5.027, 1.963, 19.693], [5.034, 6.631, 21.94], [9.41, 2.786, 15.79], [3.387, 7.082, 17.704], [4.958, 0.445, 17.922], [7.883, 5.589, 14.733], [1.108, 5.313, 14.919], [6.836, 9.629, 17.651], [9.74, 9.374, 14.978], [2.754, 9.216, 13.268], [0.771, 7.974, 13.623], [9.869, 9.318, 17.317], [3.672, 4.636, 18.647], [9.759, 5.824, 13.767], [6.458, 1.818, 15.428], [1.259, 4.059, 19.178], [9.295, 10.339, 13.094], [6.027, 8.502, 15.804], [7.887, 7.831, 14.964], [2.638, 1.895, 13.296], [4.398, 9.828, 12.09], [0.893, 6.062, 11.809], [2.623, 2.579, 15.442]]}, "notes_on_the_results": {"known_limit": "Where our DFT code holds a lanthanide's 4f shell in the core, it uses pslibrary's PAW files with an added f projector. That projector was set by agreement with VASP, so a repeat in VASP isn't wholly independent. "}, "run_times": ["melt and quench of 2 cells with the learned potential PET-MAD, 64 runs (164 atoms): 2,231 to 6,120 s each on 4 vCPUs (AMD EPYC, Intel Xeon).", "r²SCAN relaxation in our DFT code, 128 runs (164 atoms): 119 to 1,340 s each on 16 vCPUs (AMD EPYC, Intel Xeon).", "HSE06 single point in our DFT code, 4 runs (164 atoms): 562 to 1,025 s each on 16 vCPUs (AMD EPYC, Intel Xeon)."]}